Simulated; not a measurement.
{"material": "amorphous Al₈₄Si₁₆ oxide", "nominal_atomic_percent": {"Al": 32.56, "O": 61.24, "Si": 6.2}, "how_its_cells_were_made": "The learned potential PET-MAD-S 1.6 cooled 6 melts of about 98 atoms (starting temperature 3100 to 3600 K) at 69 to 79 K/ps, with its pressure corrected to DFT's, to 45% of their starting temperature, and then to 300 K in a few ps. VASP, in r²SCAN+rVV10 without spin, then relaxed each glass's atoms and volume at 0 K. Springs kept the hot anions from pairing. So fast a quench leaves more disorder than a real glass has, and the composition may really crystallise or unmix.", "cell": "Number 3 of 6. One cell's values scatter about the glass's.", "atoms_in_the_cell": {"Al": 32, "O": 60, "Si": 6}, "structure": {"method": "A learned potential's quench, last relaxed in r²SCAN+rVV10 by our DFT code.", "cubic_cell_side_angstrom": 10.446, "positions_angstrom": {"Al": [[2.4, 1.67, 1.36], [2.53, 7.31, 7.32], [10.15, 0.44, 1.35], [9.51, 7.79, 1.14], [1.3, 6.27, 1.65], [8.87, 0.43, 9.0], [3.63, 10.31, 9.74], [6.54, 1.35, 3.89], [5.05, 6.55, 8.25], [5.59, 1.12, 8.26], [10.16, 7.73, 9.05], [2.39, 7.67, 9.99], [3.97, 2.63, 5.71], [4.24, 5.22, 0.64], [7.37, 9.24, 2.13], [6.44, 3.97, 2.43], [1.08, 1.41, 9.03], [6.32, 3.61, 7.43], [8.04, 8.01, 7.75], [3.35, 4.11, 3.25], [6.84, 7.13, 10.24], [9.09, 2.59, 3.76], [10.0, 3.52, 1.36], [10.16, 6.02, 6.23], [7.45, 2.61, 10.34], [2.47, 9.25, 2.15], [2.1, 6.72, 4.08], [3.99, 8.56, 5.06], [1.71, 3.95, 10.34], [4.78, 5.79, 5.54], [3.54, 0.94, 3.66], [5.58, 1.04, 1.13]], "O": [[5.25, 2.28, 6.87], [7.75, 8.46, 6.06], [9.68, 2.28, 5.32], [6.2, 2.71, 1.19], [3.37, 3.77, 0.24], [3.96, 0.85, 1.81], [5.25, 0.48, 9.94], [6.37, 6.35, 5.09], [3.93, 0.12, 7.94], [0.61, 7.67, 0.3], [10.44, 4.27, 6.78], [3.42, 9.59, 3.63], [4.94, 1.85, 4.22], [5.55, 5.88, 10.08], [2.0, 5.26, 3.08], [6.54, 0.31, 2.45], [9.4, 6.85, 7.57], [8.61, 3.74, 0.4], [9.08, 9.16, 8.56], [6.86, 0.01, 7.56], [4.16, 4.26, 4.85], [9.73, 4.17, 3.15], [1.68, 7.76, 2.7], [9.12, 9.42, 1.65], [9.52, 1.81, 2.28], [7.91, 3.72, 6.72], [3.69, 7.5, 8.85], [7.63, 8.22, 3.52], [7.83, 0.91, 10.3], [6.47, 2.68, 8.89], [1.39, 0.54, 7.56], [5.4, 5.07, 7.27], [7.33, 2.9, 3.62], [5.43, 9.42, 5.47], [7.46, 5.41, 2.6], [3.81, 6.96, 4.3], [8.91, 6.24, 4.79], [9.86, 6.62, 2.38], [9.43, 1.85, 7.96], [1.22, 6.67, 5.61], [0.55, 4.97, 0.7], [0.99, 2.61, 0.84], [3.03, 9.08, 0.43], [2.83, 6.33, 0.65], [2.66, 8.97, 6.26], [2.67, 2.48, 3.06], [1.24, 3.23, 8.78], [6.58, 7.48, 8.48], [7.52, 0.51, 5.03], [6.55, 8.32, 0.97], [4.79, 4.68, 2.29], [4.2, 7.06, 6.62], [10.36, 0.51, 10.02], [1.37, 0.19, 1.98], [2.53, 1.17, 10.03], [2.03, 5.56, 7.87], [1.34, 8.0, 8.48], [2.52, 3.26, 6.51], [3.08, 0.99, 5.5], [8.66, 7.14, 10.18]], "Si": [[8.93, 5.59, 3.18], [1.59, 4.1, 7.42], [2.7, 0.07, 6.8], [9.28, 2.9, 6.73], [7.53, 7.33, 4.8], [6.81, 9.94, 6.03]]}}, "density": {"method": "The volume that VASP's r²SCAN+rVV10 gave after the learned potential's quench.", "known_error": "It was 4% from the measured density (root mean square) in 45 oxide glasses and dense films.", "g_per_cm3": 2.9}, "thermal_conductivity": {"method": "Calculated by the harmonic theory of Allen and Feldman, in r²SCAN+rVV10 without spin, by our plane-wave PAW DFT code. That relaxed the cell's atoms again at its volume, to 0.003 eV/Å, and found its force constants by perturbation theory, at 500 eV and Γ. They were interpolated to 4×4×4 wavevectors, with the long-ranged forces of the Born charges. A mode's diffusivity sums its couplings to the others by the heat flux, and we gave that sum's delta function a Gaussian's standard deviation of 1.6 meV, which is four spacings of the lower half of the modes. The modes have Bose–Einstein statistics, and the structure is frozen at every temperature. Anharmonicity, the long free paths of sound waves, any electrons' heat and a film's interfaces are left out.", "known_error": "It usually reads low, and it failed its check on films. For about 55 bulk oxide glasses at room temperature, it gave a median 0.8 of the measured value, and 0.65 to 1.1 for eight in ten. About a quarter of those were measured as diffusivities, which we multiplied by our own heat capacities. For 19 oxide and nitride films the median was 0.8 too, but that range was 0.5 to 1.6, and it predicted the changes between one laboratory's films no better than assuming none. In–Zn and In–Ga–Zn oxides read 0.45 to 0.75, and no oxide of Hf or Zr could be checked. Other temperatures are nearly unchecked, and the cold values can be much lower still, as Si₃N₄'s was at 100 K.", "at_300_k_w_per_m_k": 1.36, "along_x_y_and_z_at_300_k_w_per_m_k": [1.35, 1.31, 1.42], "by_temperature_w_per_m_k": {"100 K": 0.543, "150 K": 0.842, "200 K": 1.07, "250 K": 1.24, "300 K": 1.36, "400 K": 1.52, "500 K": 1.61, "600 K": 1.66}}, "dielectric_response": {"method": "Perturbation theory in r²SCAN+rVV10 by our DFT code, on a shifted 2×2×2 mesh, with the ions' part from the harmonic modes at Γ. One soft mode can dominate that part in a cell.", "known_error": "These weren't themselves checked against measurements. In 356 oxide cells both constants were a median 2% above those of a method in VASP, whose static constant erred by about 25% against measured oxides. That one was 1.6 to 1.8 times too high for five of nine films with much La or Zr, and only 0.4 to 0.6 of the four highest measured constants, those of Nb₂O₅, SrTa₂O₆, LaLuO₃ and a bismuth borate.", "electronic_dielectric_constant": 2.64, "static_dielectric_constant": 7.9, "mean_born_charges_e": {"Al": 2.74, "O": -1.78, "Si": 3.17}}, "run_times": ["r²SCAN+rVV10 relaxation, perturbation theory with a field and Allen–Feldman sums in our DFT code (98 atoms): 375 s on 16 vCPUs (AMD EPYC)."]}